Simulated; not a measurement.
{"formula": "Zr6IrAl2", "space_group": "P-62m", "property": "Mössbauer parameters", "of": {"nucleus": "193Ir"}, "method": {"name": "r²SCAN", "program": "dft", "known_error": "These runs use's own PAW data, which differ from the ground state's."}, "notes": ["Spin–orbit coupling is left out, which can move the gradients at and beside Ir. In our tests it moved some heavy elements' by next to nothing, and Bi's in Bi₂Se₃ by over half."], "structure": {"cell": {"a": 8.002, "c": 3.387}, "sites": [["Zr", "3f", 0.4009, 0, 0], ["Zr", "3g", 0.7401, 0, 0.5], ["Ir", "1a", 0, 0, 0], ["Al", "2d", "1/3", "2/3", 0.5]], "relaxed_in": "r²SCAN", "starting_structure": "a guess, made by putting other elements into another crystal's structure, and relaxing or resizing it with learned potentials"}, "values": {"sites": {"Ir": {"isomer_shift_mm_per_s": 2.67, "quadrupole_splitting_mm_per_s": 7.31, "Vzz_1e21_V_per_m2": 47.4, "asymmetry": 0, "Vzz_axis": "along c"}}}, "ground_state": {"method": "r²SCAN", "program": "dft", "energy_above_hull_meV_per_atom": 20, "magnetic_order": "none"}, "notes_on_the_results": {"notes": ["The parameters are for atoms at rest. Velocities are for the γ ray of 73 keV. The splitting has the sign of eQVzz, for the ground level's tabulated quadrupole moment Q of +751 mb (Stone, IAEA, INDC(NDS)-0833, 2021).", "By Löwdin's projections in the DFT code, Ir's d orbitals hold 7.95 electrons, and dxy + dx²−y² − (dxz + dyz)/2 − dz² is −0.03, with z along the axis of Vzz. These counts move charge from anions to cations, so they compare only between sites with like neighbours, and to about 0.03 electron. A positive imbalance makes Vzz more positive, but uneven p orbitals, which aren't counted, often outweigh it.", "The isomer shift is against Ir metal, from the density at the nucleus by a straight line that is fitted to the measured shifts of 7 sites. So few sites make the known error itself unsure, and five of them are complex ions, which we calculated in salts of our own choice."]}, "run_times": {"this_property": ["r²SCAN single point with electric field gradients (9 atoms, 2,400 k-points): 2.5 min on 4 vCPUs (Intel Xeon).", "r²SCAN single point with electric field gradients on a coarser k-mesh as a check (9 atoms, 1,216 k-points): 53 s on 4 vCPUs (Intel Xeon).", "r²SCAN single point (9 atoms, 735 k-points): 30 s on 4 vCPUs (AMD EPYC).", "Together these used 15 vCPU-minutes."]}}